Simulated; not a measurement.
{"formula": "Y3BiO7", "space_group": "P-1", "property": "large polarons", "method": {"name": "r²SCAN, by Fröhlich's model and Feynman's solution of it, from the band masses, the Born charges and the vibrations at Γ", "program": "dft", "known_error": "In our tests on six simple semiconductors and halides, the electrons' coupling lay within 20% of the value that follows from measurements in five (listed by Devreese, arXiv:cond-mat/0004497) and was half of it in CuCl (whose measured phonon we took from memory), and holes, edges of d or f bands and compounds of Pb, Bi or Po weren't tested."}, "notes": ["Spin–orbit coupling is left out. Where an edge is made of the levels of Bi, other than s levels, it can change that carrier's mass severalfold, and the other values change with the mass.", "Masses are in electron masses, at the polar phonons' energy from each band edge, and α is the Fröhlich coupling. The model leaves out short-range forces, which can trap a carrier whatever its α.", "Here k is in the reciprocal vectors of the cell that is given.", "The remaining notes are on the crystal's structure and ground state.", "The gap in r²SCAN is typically 20 to 30% too narrow, by our tests."], "caution": "The crystal's structure or ground state is in some doubt; see the notes after the results.", "values": {"electron_frohlich_coupling": 2.31, "electron_polaron_binding_meV": 143, "electron_polaron_mass_m_e": 1.4, "hole_frohlich_coupling": null, "hole_polaron_binding_meV": null, "hole_polaron_mass_m_e": null, "mean_longitudinal_polar_phonon_meV": 60}, "structure": {"cell": {"a": 6.497, "b": 6.488, "c": 7.643, "alpha": 73.1, "beta": 89.69, "gamma": 81.3}, "sites": [["Y", "2i", 0.2651, 0.4768, 0.3869], ["Y", "2i", 0.271, 0.4629, 0.8827], ["Y", "2i", 0.462, 0.9944, 0.2516], ["Bi", "1a", 0, 0, 0], ["Bi", "1b", 0, 0, 0.5], ["O", "2i", 0.0672, 0.6517, 0.6206], ["O", "2i", 0.0741, 0.6708, 0.0366], ["O", "2i", 0.1209, 0.9013, 0.2754], ["O", "2i", 0.2964, 0.0712, 0.5145], ["O", "2i", 0.2996, 0.0759, 0.9517], ["O", "2i", 0.4436, 0.3515, 0.1671], ["O", "2i", 0.4545, 0.3624, 0.6555]], "relaxed_in": "r²SCAN", "starting_structure": "a guess, made by putting other elements into another crystal's structure, and relaxing or resizing it with learned potentials"}, "ground_state": {"method": "r²SCAN", "program": "dft", "energy_above_hull_meV_per_atom": 0, "magnetic_order": "none"}, "notes_on_the_results": {"notes": ["ε∞ is 4.46 and ε₀ is 17.5, and 1/ε∞ − 1/ε₀, as a mean over directions, is 0.167. The longitudinal polar modes that screen most lie between 34 and 82 meV.", "Electrons, at Γ: the conductivity mass is 0.86, and α uses ⟨√m⟩² = 0.80. Summed over the polar modes, α is 2.31, and with a mean phonon of 60 meV the length √(ħ/2mω) is 8.9 Å. The polaron is bound by 143 meV, and its mass is 1.4.", "Holes, at a point near k = (−0.48, 0.11, 0.36): the conductivity mass is 3.6, and α uses ⟨√m⟩² = 3.0. Summed over the polar modes, α is 4.51, and with a mean phonon of 60 meV the length √(ħ/2mω) is 4.6 Å. The polaron is bound by 289 meV, and its mass is 13. With the band's anisotropy, the coupling adds to the polaron's mass, to first order, as α = 5.04 would in a round band. By direction and band, the masses run from about 1.6 to 9.1 or more, so one mass stands for them only roughly. So heavy a carrier, with so short a length, may really be a small polaron, which this model doesn't describe. The band is no ellipsoid, and by a rough estimate its warping could change the polaron's mass by over a fifth. None of these numbers for the holes counts as a value, since in some directions their band turns back short of the energy at which its mass is fitted, so that the fitted masses jump from one direction to the next.", "Each band within 0.12 eV of an edge is calculated out to 0.4 Å⁻¹ from it, and interpolated smoothly between the calculated directions. The conductivity mass is from the carriers' mean squared speed in those bands, by Boltzmann's weights. Their kT is set to two fifths of the phonons' energy, so that a parabolic band's current would be carried at that energy.", "For the coupling and the range of masses, a band is taken as a parabola in each direction, which understates α and the polaron's mass where it flattens further out. Where it doesn't reach the phonons' energy, the parabola is fitted where it comes nearest to that, and is rough. In the coupling, a split-off band counts by its Boltzmann factor at 300 K, or is left out if it's over 0.04 eV away and flat in some direction. A polaron's mass is the conductivity mass times the factor that Feynman's whole solution gives for the ellipsoid that best fits its band.", "The remaining notes are on the crystal's structure and ground state.", "Learned potentials relaxed some other structures of this formula and put them higher, and DFT didn't calculate them, so one may still be lower."]}, "run_times": {"this_property": ["r²SCAN DFPT Γ-point phonons, permittivity and Born charges with their ground state (22 atoms, 60 k-points, further k-points of its own for the field's response): 93 s on 16 vCPUs (AMD EPYC).", "r²SCAN single point with band energies, 2 runs (22 atoms, 36 k-points): 17 s (bands at 189 k-points) and 26 s (bands at 393 k-points) on 16 vCPUs (AMD EPYC).", "r²SCAN single point with band energies (22 atoms, 36 k-points, bands at 1 k-point): 11 s on 4 vCPUs (AMD EPYC).", "Together these used 37 vCPU-minutes."]}}